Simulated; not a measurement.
{"material": "amorphous SiO₂/largely crystalline HfO₂ with an oxide layer of 75% Pb and 25% Th", "family": "dipole layers between amorphous silica and largely crystalline hafnia", "design": {"dopant": "Pb", "codopant": "Th", "share": 25}, "added_cations_1e14_per_cm2": {"Pb": 5.44, "Th": 1.81}, "method": "Learned potentials made this structure. NEP89 quenched the two films, and PET-MAD relaxed them, and then, with every mass set to 25 u, melted the middle of the stack at 5000 K, held it at 3200 K for 4.5 ps, cooled it to 1400 K in 9 ps and then to 100 K, and relaxed it. r²SCAN at 500 eV (PAW, Γ point, dipole correction) then relaxed it for up to 12 steps, towards 0.12 eV/Å. Atoms tagged 0 stayed where the potentials put them, and those tagged 2 moved as one body. The undoped stacks' and crystalline oxides' values were calculated beforehand in the DFT code, with the same PAW files. A threshold shift is the vacuum step of a blank, which is the same stack with a layer of HfO₂, less this stack's.", "check_against_measurements": "This method missed its check: for six elements, differences between mean shifts were 0.32 V off, where 0.25 was allowed and predicting no change gives 0.44. That supports a large change's direction, and not its size. The other quantities are unchecked. No measured shift was compared for Pb. No measured shift was compared for Th.", "limits": "There is no silicon channel, gate metal or fixed charge, and the layer was put at the interface by hand. The potentials have no explicit long-range electrostatics. PET-MAD's energies favour large dipoles more than r²SCAN's do, so it probably exaggerates differences between layers. The slab's free faces can set its gap. The melt's height is fixed by an assumed volume for each oxide, which the added thickness mostly repeats.", "note": "This is one small glass. Its step scatters from glass to glass by 0.6 to 1.2 V, depending on the layer, so only the mean of many is a prediction. A state's shares are as the DFT code divides it among the atoms, and another division would give other shares.", "zero_of_the_shifts": "The blank only adds HfO₂ to HfO₂, which should shift nothing, yet its vacuum step lies 0.26 ± 0.05 V from that of the stack with no layer, for an unknown cause. So the zero of these shifts is unsure by about that much, and those from the blank were mostly more negative than the measured ones.", "threshold_shift_of_all_cells_V": {"mean": -0.705, "standard_error": 0.078, "cells": 128, "mean_from_the_stack_with_no_layer": -0.44}, "r2SCAN": {"vacuum_step_hafnia_less_silica_eV": -0.542, "slab_gap_eV": 3.197, "highest_filled_state_shares": {"O": 0.73, "Si": 0.01, "Hf": 0.02, "Th": 0.01, "Pb": 0.24}, "lowest_empty_state_shares": {"O": 0.36, "Si": 0.03, "Hf": 0.01, "Th": 0.0, "Pb": 0.6}, "threshold_shift_V": -0.872, "largest_force_left_eV_per_angstrom": 0.083, "dopants": {"Pb": {"effective_coordination_number": 2.68, "oxygen_bond_angstrom": 2.256, "share_of_its_oxygens_on_Si": 0.29, "share_of_its_oxygens_on_Hf": 0.57}, "Th": {"effective_coordination_number": 6.84, "oxygen_bond_angstrom": 2.35, "share_of_its_oxygens_on_Si": 0.0, "share_of_its_oxygens_on_Hf": 0.86}}, "Si_O_Si_bridges": 45, "oxygens_on_one_Si": 6, "O_O_bonds": 0}, "structure_from_the_learned_potentials": {"cell_angstrom": [10.5, 10.5, 29.0], "elements": "O O O O O Si Si O Si Si Si O Si Si O O O Si O Si Si O O Si Si Si O O O O O Si O O O O O O O O Si O O O Si O O O O O O O O Si O O O Si Si O Si Si Si O Si O Si O O O O O Hf O O O Hf O Hf O O O O O O O Hf O O O Hf Hf O O O O Hf O O O O O O Hf Hf O Hf O Hf O O Hf O O Hf Hf O O Hf O Hf O Hf O Hf O Hf O O Hf O Hf O O Hf O O O O O O O Hf Hf Th Pb O Th O Pb O Pb Pb Pb O O O O Pb O O O", "tags": "101011000000111100101101001100010011001110100001010111001011010010110110211222221212112212212221212111111112222111222112211211122212121221211211111111111111111111", "positions_angstrom": [[9.767, 7.339, 10.367], [6.463, 9.793, 5.025], [8.254, 6.081, 12.027], [7.145, 3.904, 5.406], [6.288, 4.526, 12.16], [9.434, 0.73, 8.838], [5.062, 9.721, 5.863], [4.737, 3.018, 5.949], [2.286, 0.317, 5.943], [1.471, 7.931, 7.212], [6.609, 5.971, 8.298], [3.157, 4.156, 7.679], [3.622, 5.386, 13.367], [9.662, 5.931, 11.252], [1.237, 8.147, 8.756], [3.875, 3.859, 12.829], [5.326, 6.929, 7.924], [5.747, 4.28, 6.141], [3.109, 6.373, 12.167], [3.699, 2.698, 7.139], [0.319, 8.498, 10.004], [5.072, 2.852, 10.657], [3.79, 0.089, 5.307], [5.253, 3.274, 12.183], [8.681, 3.822, 5.974], [6.807, 9.943, 8.293], [10.147, 9.987, 9.738], [3.992, 8.121, 10.407], [4.597, 8.189, 5.754], [6.177, 4.528, 7.692], [0.676, 4.201, 8.318], [3.865, 2.16, 9.848], [8.748, 3.639, 7.594], [8.982, 10.395, 5.086], [0.246, 5.801, 12.426], [6.785, 5.756, 9.857], [1.889, 9.407, 6.655], [8.011, 6.479, 7.578], [9.811, 2.165, 9.516], [7.799, 0.605, 8.887], [2.175, 4.446, 8.949], [4.516, 2.015, 8.358], [6.31, 10.357, 14.47], [9.978, 0.842, 7.302], [9.97, 1.032, 5.686], [5.452, 10.163, 7.402], [8.366, 7.775, 5.263], [2.575, 3.208, 9.94], [2.732, 6.909, 6.96], [1.541, 8.291, 11.134], [0.962, 0.732, 5.079], [3.75, 0.173, 13.53], [3.386, 0.764, 10.462], [2.753, 7.128, 10.794], [9.45, 2.54, 5.327], [2.49, 1.681, 6.816], [6.045, 7.336, 11.71], [7.912, 9.303, 5.604], [5.485, 8.626, 10.884], [6.369, 9.031, 9.576], [9.066, 6.73, 6.318], [6.775, 5.912, 11.457], [4.341, 6.862, 6.614], [4.889, 5.607, 5.709], [5.377, 0.331, 13.247], [9.337, 5.275, 5.636], [9.75, 3.694, 8.905], [5.591, 9.88, 11.911], [0.046, 7.358, 6.648], [2.381, 5.902, 9.725], [9.492, 4.695, 10.17], [7.828, 9.237, 7.238], [9.447, 9.448, 22.435], [1.141, 7.619, 18.166], [1.356, 2.446, 20.214], [0.06, 0.698, 22.155], [6.779, 7.698, 23.526], [5.628, 2.448, 23.965], [4.188, 2.446, 22.445], [2.819, 9.44, 23.907], [9.152, 9.461, 20.151], [0.375, 5.948, 23.971], [1.383, 9.511, 19.88], [5.628, 5.951, 23.965], [8.977, 9.847, 16.105], [9.166, 2.491, 20.346], [6.78, 4.199, 23.531], [2.818, 5.943, 23.919], [6.382, 7.458, 18.091], [0.061, 4.196, 22.158], [9.445, 2.448, 22.438], [2.399, 7.727, 19.847], [2.782, 0.696, 21.96], [5.308, 4.196, 22.149], [2.819, 2.438, 23.924], [6.635, 5.929, 20.096], [9.446, 5.948, 22.434], [3.938, 2.475, 20.337], [0.376, 2.445, 23.975], [6.642, 2.434, 20.093], [6.346, 4.185, 18.229], [6.398, 0.948, 17.976], [3.269, 2.991, 15.937], [2.501, 0.71, 19.834], [0.41, 6.353, 14.462], [2.439, 5.385, 14.49], [7.759, 0.696, 19.814], [5.309, 7.694, 22.14], [4.191, 5.944, 22.444], [2.785, 7.684, 21.959], [8.067, 2.452, 23.903], [10.48, 5.906, 18.381], [3.874, 9.536, 20.232], [3.893, 5.844, 20.348], [1.528, 7.693, 23.544], [1.526, 4.193, 23.551], [8.036, 4.198, 21.946], [3.77, 1.009, 18.252], [5.106, 5.925, 18.658], [8.035, 0.702, 21.946], [6.776, 0.699, 23.528], [9.177, 5.908, 20.244], [2.706, 4.691, 16.551], [8.067, 9.449, 23.896], [2.496, 4.184, 19.932], [0.725, 5.62, 16.36], [5.181, 2.519, 18.701], [2.783, 4.186, 21.967], [0.377, 9.446, 23.972], [4.192, 9.444, 22.437], [9.046, 1.014, 18.278], [1.528, 0.694, 23.546], [9.207, 4.152, 18.297], [0.064, 7.699, 22.15], [7.803, 4.241, 19.813], [5.628, 9.448, 23.958], [8.068, 5.952, 23.898], [3.804, 4.158, 18.387], [8.038, 7.696, 21.943], [1.137, 0.944, 18.113], [1.017, 8.201, 14.501], [5.306, 0.698, 22.143], [10.429, 2.51, 18.762], [7.773, 7.626, 19.742], [5.058, 9.41, 18.139], [7.649, 1.131, 15.951], [5.728, 1.94, 12.982], [10.296, 9.43, 18.071], [4.446, 5.792, 16.613], [2.064, 0.393, 12.061], [1.306, 4.022, 18.158], [2.428, 0.969, 16.033], [3.408, 8.355, 14.591], [6.403, 5.558, 15.524], [3.718, 9.576, 16.344], [9.07, 7.432, 18.196], [9.034, 6.841, 14.775], [6.7, 9.455, 19.801], [9.0, 8.905, 14.111], [1.341, 5.89, 19.954], [4.96, 6.033, 13.962], [3.786, 7.535, 18.474]]}, "structure_after_r2SCAN": {"cell_angstrom": [10.5, 10.5, 29.0], "elements": "O O O O O Si Si O Si Si Si O Si Si O O O Si O Si Si O O Si Si Si O O O O O Si O O O O O O O O Si O O O Si O O O O O O O O Si O O O Si Si O Si Si Si O Si O Si O O O O O Hf O O O Hf O Hf O O O O O O O Hf O O O Hf Hf O O O O Hf O O O O O O Hf Hf O Hf O Hf O O Hf O O Hf Hf O O Hf O Hf O Hf O Hf O Hf O O Hf O Hf O O Hf O O O O O O O Hf Hf Th Pb O Th O Pb O Pb Pb Pb O O O O Pb O O O", "tags": "101011000000111100101101001100010011001110100001010111001011010010110110211222221212112212212221212111111112222111222112211211122212121221211211111111111111111111", "positions_angstrom": [[9.688, 7.371, 10.311], [6.463, 9.793, 5.025], [8.176, 6.067, 11.98], [7.145, 3.904, 5.406], [6.148, 4.568, 12.151], [9.42, 0.747, 8.832], [5.062, 9.721, 5.863], [4.737, 3.018, 5.949], [2.286, 0.317, 5.943], [1.471, 7.931, 7.212], [6.609, 5.971, 8.298], [3.157, 4.156, 7.679], [3.449, 5.412, 13.379], [9.57, 5.96, 11.19], [1.212, 8.16, 8.746], [3.72, 3.885, 12.827], [5.326, 6.929, 7.924], [5.747, 4.28, 6.141], [3.042, 6.39, 12.13], [3.699, 2.698, 7.139], [0.276, 8.505, 9.985], [4.985, 2.828, 10.696], [3.79, 0.089, 5.307], [5.117, 3.316, 12.214], [8.681, 3.822, 5.974], [6.807, 9.943, 8.293], [10.121, 10.001, 9.716], [3.942, 8.132, 10.363], [4.597, 8.189, 5.754], [6.177, 4.528, 7.692], [0.676, 4.201, 8.318], [3.819, 2.14, 9.834], [8.748, 3.639, 7.594], [8.982, 10.395, 5.086], [0.161, 5.845, 12.346], [6.72, 5.776, 9.859], [1.889, 9.407, 6.655], [8.011, 6.479, 7.578], [9.804, 2.175, 9.514], [7.786, 0.624, 8.864], [2.17, 4.45, 8.944], [4.516, 2.015, 8.358], [6.001, 10.339, 14.464], [9.978, 0.842, 7.302], [9.97, 1.032, 5.686], [5.452, 10.163, 7.402], [8.366, 7.775, 5.263], [2.539, 3.2, 9.924], [2.732, 6.909, 6.96], [1.485, 8.297, 11.11], [0.962, 0.732, 5.079], [3.526, 0.255, 13.386], [3.292, 0.738, 10.377], [2.703, 7.144, 10.768], [9.45, 2.54, 5.327], [2.49, 1.681, 6.816], [5.987, 7.383, 11.71], [7.912, 9.303, 5.604], [5.417, 8.659, 10.867], [6.351, 9.054, 9.582], [9.066, 6.73, 6.318], [6.677, 5.936, 11.464], [4.341, 6.862, 6.614], [4.889, 5.607, 5.709], [5.16, 0.372, 13.198], [9.337, 5.275, 5.636], [9.746, 3.699, 8.896], [5.47, 9.934, 11.87], [0.046, 7.358, 6.648], [2.357, 5.914, 9.689], [9.433, 4.719, 10.118], [7.828, 9.237, 7.238], [8.737, 9.604, 22.326], [0.515, 7.774, 18.045], [0.667, 2.586, 20.108], [-0.65, 0.854, 22.047], [6.068, 7.854, 23.417], [4.917, 2.604, 23.856], [3.478, 2.602, 22.337], [2.109, 9.596, 23.799], [8.478, 9.602, 20.049], [-0.335, 6.105, 23.862], [0.717, 9.671, 19.761], [4.918, 6.108, 23.856], [8.62, 10.048, 15.925], [8.484, 2.653, 20.215], [6.069, 4.355, 23.422], [2.108, 6.099, 23.81], [5.755, 7.606, 17.95], [-0.65, 4.353, 22.05], [8.734, 2.605, 22.329], [1.745, 7.876, 19.739], [2.072, 0.853, 21.851], [4.597, 4.352, 22.04], [2.109, 2.595, 23.815], [5.97, 6.092, 20.002], [8.736, 6.105, 22.325], [3.256, 2.632, 20.216], [-0.335, 2.602, 23.866], [5.955, 2.581, 19.97], [5.724, 4.348, 18.118], [5.771, 1.097, 17.842], [2.798, 3.04, 15.969], [1.842, 0.863, 19.735], [0.163, 6.552, 14.324], [2.166, 5.44, 14.395], [7.09, 0.852, 19.707], [4.599, 7.851, 22.031], [3.48, 6.1, 22.336], [2.075, 7.84, 21.851], [7.356, 2.608, 23.794], [9.879, 6.055, 18.234], [3.195, 9.682, 20.132], [3.188, 6.02, 20.253], [0.817, 7.85, 23.436], [0.816, 4.349, 23.442], [7.325, 4.354, 21.837], [3.144, 1.122, 18.181], [4.446, 6.093, 18.608], [7.325, 0.858, 21.837], [6.066, 0.855, 23.42], [8.505, 6.062, 20.125], [2.212, 4.791, 16.454], [7.356, 9.605, 23.787], [1.819, 4.323, 19.83], [0.31, 5.772, 16.206], [4.523, 2.67, 18.57], [2.073, 4.342, 21.858], [-0.334, 9.602, 23.863], [3.482, 9.601, 22.328], [8.402, 1.142, 18.173], [0.818, 0.85, 23.438], [8.579, 4.314, 18.168], [-0.647, 7.855, 22.042], [7.158, 4.396, 19.694], [4.917, 9.604, 23.85], [7.357, 6.108, 23.789], [3.182, 4.342, 18.328], [7.327, 7.852, 21.834], [0.517, 1.105, 17.96], [0.88, 8.356, 14.281], [4.595, 0.854, 22.035], [9.785, 2.659, 18.637], [7.139, 7.775, 19.632], [4.412, 9.578, 18.061], [7.18, 1.271, 15.888], [5.581, 1.975, 13.023], [9.666, 9.583, 17.991], [3.916, 5.924, 16.553], [1.876, 0.503, 11.928], [0.675, 4.151, 18.038], [1.824, 1.084, 15.9], [3.168, 8.48, 14.466], [6.055, 5.908, 15.788], [3.163, 9.783, 16.194], [8.441, 7.573, 18.072], [8.816, 7.129, 14.57], [6.038, 9.607, 19.686], [8.724, 9.163, 13.918], [0.665, 6.032, 19.829], [4.786, 6.016, 14.0], [3.149, 7.701, 18.371]]}, "run_times": ["melt and quench of 2 cells with the learned potential PET-MAD, 64 runs (162 atoms): 2,107 to 6,017 s each on 4 vCPUs (AMD EPYC, Intel Xeon).", "r²SCAN relaxation, 128 runs (162 atoms): 150 to 1,161 s each on 16 vCPUs (AMD EPYC, Intel Xeon).", "HSE06 single point, 4 runs (162 atoms): 513 to 1,019 s each on 16 vCPUs (AMD EPYC, Intel Xeon)."]}